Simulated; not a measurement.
{"what": "Modifying a surface, as before an etch: added HF, on bare monoclinic ZrO₂(-111)", "coverage": "2 HF molecules in the cell, which is 1.5 per nm², or 2/3 for each (1×1) cell of the unreconstructed face", "series": "The coverage changes, through 1, 2, 4, 7, 9 and 14 in the cell.", "method": "Plane-wave PAW DFT in our DFT code, with a smooth cutoff centred on 570 eV, a Γ-centred 2×2 mesh, a dipole correction, and Gaussian smearing of 0.02 eV, extrapolated to zero. Slabs and gases were relaxed in r²SCAN+rVV10. RPBE, rev-vdW-DF2 and HSE06 are single points on the r²SCAN+rVV10 structures and lattice, and of those only rev-vdW-DF2 has dispersion. The cell keeps the untreated lattice, so a modified layer can be strained. Energies have no zero-point, thermal or spin–orbit terms, and none is a barrier. Each slab's energy had a search for lower electronic states, spin-polarised ones included (a lighter one in HSE06). Each gas is the lowest of a few shapes, in each functional's own lowest spin, which needn't be the measured ground state.", "starting_surface": "Zr₃₆O₇₂, over 133.1 Å². The slab was cut from the bulk crystal, with 3 trilayers, of which the lowest is held. Its back is bare and relaxed.", "search": "Basin hopping with short anneals, on the learned potentials PET-MAD-XS and PET-MAD-S (1.6), which have no spin, tried 4,622 structures, with the added atoms on the surface, in its bonds and beneath it. The lowest structures on like materials, at a lower coverage (repeated at other sites) and with other added elements were also tried here, first on a learned potential. The surface's own atoms could move, but none was added or lost. A structure didn't count if a molecule had come off (but for a hydride that hydrogen bonds hold), if two like added atoms had bonded, if one lay among the held atoms, or if it stood over 6 Å above the starting top. DFT calculated 17 of them and relaxed 14, with PET-MAD-S choosing the optimiser's steps. The lowest in this cell needn't be the real surface's form, nor one that it can reach.", "known_errors": "This surface's values haven't been checked against measurements. On elemental metals, r²SCAN+rVV10 overbound 14 measured adatoms by a mean 12% of their bonds (0.41 eV), and RPBE erred by 5%. Against nine measured enthalpies of reactions among main-group gases, the bare electronic energies were off by a mean 2% (0.16 eV) in r²SCAN+rVV10, 8% in RPBE, 5% in rev-vdW-DF2 and 2% in HSE06. Against four of tungsten's fluorides, which also lack spin–orbit coupling, r²SCAN+rVV10 overbound by a mean 7% (0.9 eV). Removal energies haven't been checked against measurements, and aren't etch rates. They can jump by several eV between coverages, with how well the hole heals. Of about 1,600 whose remaining atoms another calculation also reached, a fifth were over 10% lower with the rest in its lowest known form. RPBE's removal energies can be far below the others'. In one test each on Si, TiN and HfO₂, relaxing the slabs in RPBE at its own volume raised them by 1, 5 and 19% (up to 0.65 eV), which closed under a fifth of that difference. A second search, twice as hard and from another seed, ended over 0.05 eV a cell above or below the first in 3 of 78 plain overlayers, and in 33 of 76 rebuilt layers. Those 33 differed by a median 3% of the mean reaction energy (0.04 eV), and four by over 10%. On the same structures and one k-point, VASP differed from our DFT code by a mean 0.7% in both 173 reaction energies (0.01 eV) and 100 removal energies (0.03 eV).", "lowest_structure_in_r²SCAN+rVV10": "The added atoms lie on the surface, and break none of its back bonds. Still whole: 0 of the 2 HF.", "reaction_energies_eV (negative is downhill)": [{"reaction": "HF(g) → HF(surface, split or whole)", "mean_from_the_starting_surface": {"r²SCAN+rVV10": -2.14, "RPBE": -1.31, "rev-vdW-DF2": -1.87, "HSE06": -1.75}, "methods_on_its_sign": "they agree", "mean_from_1_to_2_in_the_cell": {"r²SCAN+rVV10": -2.1, "RPBE": -1.27, "rev-vdW-DF2": -1.84, "HSE06": -1.73}}], "taking_off_an_atom": {"about": "The energy to take one atom of the surface into the gas, alone or with ligands from within 5 Å. PET-MAD-S ranked up to 12 unlike atoms that have enough within that reach, mostly with only their own and the nearest others, and DFT relaxed what the easiest of those left behind. That had no further search, so each value is an upper bound on its reaction's energy in this cell. A lone atom was taken from a modified site. Bonds and moves are net changes, since a like atom can drop into the hole. Only these products were tried.", "from_this_surface": [{"leaves_as": "H₂O(g)", "its_unpaired_electrons_in_r²SCAN+rVV10": 0, "energy_eV": {"r²SCAN+rVV10": 2.16, "RPBE": 1.21, "rev-vdW-DF2": 1.93, "HSE06": 1.76}, "methods_on_the_sign": "they agree", "bonds_cut": {"Zr–O": 3, "O–H": 2}, "net_bonds_gained_by_the_rest": {"Zr–F": 2}, "its_ligands": "It had none of its 2 ligands, and took 2 from other atoms.", "atoms_tried": 3, "largest_move_of_the_rest_Å": 3.18, "with_the_rest_in_its_lowest_known_form": {"about": "Another calculation reached a lower structure of the remaining atoms, as the surface with O replaced by 2 F (1 in the cell). Getting there from this one may take several hops, which weren't calculated.", "energy_eV": {"r²SCAN+rVV10": 1.61, "RPBE": 0.73, "rev-vdW-DF2": 1.38, "HSE06": 1.23}}}]}, "the_modified_layer": {"about": "All in r²SCAN+rVV10, as means over each group. For the surface's own atoms, two numbers are the values before and after the modification. Bonds are judged by distance. A back bond joins two of the starting surface's atoms, other than H and terminal groups, and counts as broken once it's 25% longer or another atom has gone into it. ICOHP (more negative for a stronger covalent bond, and not a bond energy) and the bond order ICOBI come from our DFT code's own, still provisional projection, and compare only between bonds of the same elements. Bader's charges are left out where their basins are in doubt. Löwdin's depend on the projection, and show only trends.", "added_atoms": [{"atoms": "2 F, bonded to 1 Zr", "height_over_those_Å": 1.57, "Bader_charge_e": -0.78, "Löwdin_charge_e": -0.53, "F–Zr": {"length_Å": 2.059, "ICOHP_eV": -4.55, "ICOBI": 0.53}}, {"atoms": "2 H, bonded to 1 O", "height_over_those_Å": 0.66, "Bader_charge_e": 0.59, "Löwdin_charge_e": 0.41, "H–O": {"length_Å": 0.963, "ICOHP_eV": -9.33, "ICOBI": 0.8}}], "lowest_and_highest_added_atom_over_the_starting_top_Å": [0.24, 0.81], "mean_distance_to_the_nearest_like_added_atom_Å": {"H": 6.64, "F": 6.72}, "the_surface's_atoms": [{"atoms": "2 O, bonded to 1 H of the added atoms", "rise_Å": 0.11, "Bader_charge_e": [-1.21, -1.28], "change_of_Löwdin_charge_e": -0.08, "back_bonds_an_atom": {"before": 2.0, "kept": 2.0}, "kept_back_bonds": {"to": "Zr", "length_Å": [1.979, 2.193], "ICOHP_eV": [-6.47, -3.79], "ICOBI": [0.952, 0.488]}}, {"atoms": "2 Zr, bonded to 1 F of the added atoms", "rise_Å": 0.11, "Bader_charge_e": [2.65, 2.7], "change_of_Löwdin_charge_e": 0.05, "back_bonds_an_atom": {"before": 6.0, "kept": 6.0}, "kept_back_bonds": {"to": "O", "length_Å": [2.115, 2.18], "ICOHP_eV": [-4.45, -3.84], "ICOBI": [0.597, 0.506]}}], "broken_back_bonds_in_the_cell": 0}, "levels_eV": {"about": "The edges are the highest filled and lowest empty levels on the mesh, from the vacuum over the top face. The whole slab's are often states of its untreated back. They are a thin slab's, which may be surface states, and aren't the bulk's ionisation energy or electron affinity.", "edges": {"r²SCAN+rVV10": {"before": {"whole_slab": [-6.85, -2.73]}, "after": {"whole_slab": [-6.62, -2.52]}}, "HSE06": {"before": {"whole_slab": [-7.54, -2.34]}, "after": {"whole_slab": [-7.32, -2.13]}}}, "rise_of_the_vacuum_level_over_the_held_atoms'_potential": {"r²SCAN+rVV10": -0.23, "RPBE": -0.19, "rev-vdW-DF2": -0.22, "HSE06": -0.23}}, "other_structures": {"others_that_r²SCAN+rVV10_relaxed_to_within_0.01_to_0.2_eV_a_cell": 7, "some_with_other_sites_or_bonds (which needn't be the next lowest)": [{"r²SCAN+rVV10_energy_above_this_one_eV_a_cell": 0.2, "added_atoms": "2 F bonded to 1 Zr; 2 H bonded to 1 O. Broken bonds of the surface's own: 1."}]}, "structure": {"about": "Relaxed in r²SCAN+rVV10, in Cartesian Å, and without its 63 deepest atoms.", "cell": [[11.97, 0.0, 0.0], [-4.981, 11.115, 0.0], [0.0, 0.0, 28.0]], "added": ["H 6.61 5.67 11.62", "H 0.17 1.99 11.53", "F 8.11 3.42 11.07", "F 2.50 7.11 11.05"], "others": ["O 0.40 2.70 10.93", "O 6.72 6.31 10.90", "O 0.99 10.04 10.80", "O 3.32 1.75 10.33", "O 4.05 9.20 10.30", "O -2.29 5.49 10.27", "O -1.71 9.11 10.21", "O 9.80 1.65 10.16", "O 4.14 5.32 10.15", "O 5.82 1.64 10.02", "O 0.16 5.30 9.95", "O 6.50 8.93 9.95", "Zr -0.47 11.02 9.89", "Zr -1.26 3.62 9.87", "Zr 5.04 7.30 9.87", "O 0.31 0.21 9.73", "Zr 5.24 10.75 9.63", "Zr 4.56 3.36 9.58", "Zr -1.10 7.08 9.57", "Zr 7.73 2.14 9.50", "Zr 2.07 5.86 9.48", "Zr 2.13 9.25 9.40", "Zr -3.59 9.48 9.36", "Zr 1.56 1.82 9.25", "Zr 7.85 5.48 9.25", "O 0.82 7.67 9.16", "O 6.49 3.96 9.15", "O 8.14 0.11 8.92", "O 2.47 3.81 8.90", "O -3.17 7.47 8.84", "O -2.37 11.10 8.63", "O 3.36 7.36 8.61", "O 9.00 3.67 8.60", "O -0.19 2.88 8.35", "O 6.15 6.64 8.34", "O 0.49 10.40 8.29", "O 5.26 10.38 7.67", "O 4.47 2.85 7.63", "O -1.16 6.57 7.62", "O 7.31 1.99 7.30", "O -4.00 9.42 7.29", "O 1.66 5.70 7.29", "O 1.78 1.90 7.09", "O 2.47 9.32 7.09", "O 8.10 5.60 7.07"]}, "run_times": ["r²SCAN+rVV10 relaxation of the starting surface in our DFT code, with other functionals' single points (108 atoms): 527 s on 16 vCPUs (AMD EPYC).", "r²SCAN+rVV10 relaxations of a gas in our DFT code, with other functionals' single points, 2 runs (2 to 3 atoms): 800 to 1,851 s each on 8 vCPUs (AMD EPYC).", "relaxations with the treatment undone, on the learned potential PET-MAD-S (1.6): 48 s on 16 vCPUs (AMD EPYC 9755).", "HSE06 single points in our DFT code, from r²SCAN+rVV10's states, 2 runs (108 to 112 atoms): 49 to 73 s each on one H200.", "basin hopping on the learned potentials PET-MAD-XS and PET-MAD-S (1.6), 2 runs (112 atoms): 1,287 to 1,711 s each on 16 vCPUs (AMD EPYC, Intel Xeon).", "r²SCAN+rVV10 relaxations of a coverage's candidates in our DFT code, with other functionals' single points, 2 runs (112 atoms): 1,245 to 1,848 s each on 16 vCPUs (AMD EPYC, AMD EPYC 9755).", "relaxations with a learned potential, and not DFT, 3 runs (112 atoms): 2 s each on one shared H100.", "r²SCAN+rVV10 relaxations of the surfaces that products leave behind, in our DFT code, with other functionals' single points (109 atoms): 438 s on 16 vCPUs (AMD EPYC)."]}